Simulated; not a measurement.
{"formula": "Zr2O(PO4)2", "space_group": "Cmce", "property": "electronic permittivity and Born charges", "method": {"name": "HSE06 perturbation theory, with the ions held, on the structure from r²SCAN", "program": "dft", "known_error": "In our tests of HSE06 on 19 crystals without moments, the electronic permittivity was typically 2% from the measured one, and at worst 35% too low."}, "notes": ["The indices and the reflectance, at normal incidence, hold well below the gap and above the vibrations, and the polarisability is by Clausius and Mossotti's relation. A single permittivity is a mean over directions, and the single index and the reflectance follow from the mean electronic permittivity. The principal indices are listed lowest first, and the birefringence is their spread.", "Tensors have x along a and y in the plane of a and b, and a Born tensor is that of the atom at its site's listed position, with a row for each direction of the field. An element's sites are numbered in the structure's order.", "The structure's stability wasn't tested in HSE06.", "The remaining notes are on the crystal's structure and ground state.", "The gap in r²SCAN is typically 20 to 30% too narrow, by our tests."], "structure": {"cell": {"a": 6.666, "b": 8.704, "c": 11.925}, "sites": [["Zr", "8f", 0, 0.2057, 0.0627], ["P", "8f", 0, 0.1068, 0.3533], ["O", "4a", 0, 0, 0], ["O", "8f", 0, 0.0632, 0.6228], ["O", "8f", 0, 0.1383, 0.229], ["O", "16g", 0.1754, 0.1904, 0.415]], "relaxed_in": "r²SCAN", "starting_structure": "a measured one from the Crystallography Open Database"}, "values": {"electronic_permittivity": 3.12, "refractive_index": 1.77, "principal_refractive_indices": [1.695, 1.775, 1.828], "birefringence": 0.134, "reflectance_below_the_gap": 0.077, "electronic_polarisability_Å3_per_formula_unit": 17.1, "electronic_permittivity_tensor": [[2.87, 0, 0], [0, 3.34, 0], [0, 0, 3.15]], "born_charges_e": [{"site": "Zr", "mean": 5.55, "tensor": [[4.95, 0, 0], [0, 6.4, 0.31], [0, 0.34, 5.3]]}, {"site": "P", "mean": 4.2, "tensor": [[3.46, 0, 0], [0, 4.3, -0.02], [0, -0.09, 4.85]]}, {"site": "O1", "mean": -2.67, "tensor": [[-1.15, 0, 0], [0, -5.18, -1.69], [0, -1.74, -1.69]]}, {"site": "O2", "mean": -2.09, "tensor": [[-1.02, 0, 0], [0, -3.82, 0.73], [0, 0.71, -1.44]]}, {"site": "O3", "mean": -2.15, "tensor": [[-1.04, 0, 0], [0, -1.21, 0.6], [0, 0.72, -4.2]]}, {"site": "O4", "mean": -2.08, "tensor": [[-2.89, -0.4, -0.36], [-0.22, -1.54, -0.6], [-0.23, -0.5, -1.83]]}]}, "ground_state": {"method": "r²SCAN", "program": "dft", "energy_above_hull_meV_per_atom": 0, "magnetic_order": "none"}, "run_times": {"this_property": ["HSE06 single point (26 atoms, 8 k-points): 15 s on 16 vCPUs (AMD EPYC).", "HSE06 DFPT permittivity and Born charges with their ground state (26 atoms, 8 k-points): 4.2 min on 16 vCPUs (AMD EPYC).", "Together these used 70 vCPU-minutes."]}}